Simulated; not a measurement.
{"formula": "BN", "space_group": "F-43m", "property": "the elastic constants, and the bulk, shear and Young's moduli", "method": {"name": "small strains, starting from the crystal as relaxed in rev-vdW-DF2", "program": "VASP 6.6.1", "run_in": "rev-vdW-DF2", "as_run": ["VASP strained the relaxed crystal, in rev-vdW-DF2."], "in_general": "The cell is strained slightly along each independent direction, its atoms are relaxed, and the elastic constants are read from the stresses, in the ground state's own method and magnetic order. The moduli are Hill's means for a dense polycrystal at 0 K. They say how a perfect crystal gives at first, and nothing of when it yields or breaks. Our DFT code, VASP or ABINIT gives the forces and stresses, and our own scripts fit the constants to them. Outside our DFT code they also relax the atoms, and they correct VASP's stress for its cutoff."}, "notes": ["VASP strained the relaxed crystal, in rev-vdW-DF2."], "values": {"bulk_modulus_in_GPa": 376, "shear_modulus_in_GPa": 384, "Young's_modulus_in_GPa": 859}, "structure": {"cell": {"a": 3.619}, "sites": [["B", "4a", 0, 0, 0], ["N", "4c", 0.25, 0.25, 0.25]], "relaxed_in": "rev-vdW-DF2", "starting_structure": "a measured one from the Crystallography Open Database"}, "notes_on_the_results": {"notes": ["Elastic constants in GPa (atoms relaxed under strains of about 1%): C₁₁ = 782, C₁₂ = 173, C₄₄ = 447.", "A polycrystal, by Hill's mean: bulk modulus 376 GPa, shear modulus 384 GPa, Young's modulus 859 GPa, Poisson's ratio 0.12."]}, "run_times": {"this_calculation": ["The learned potential PET-OMat, finite-difference Hessian to precondition DFT's relaxation, 2 runs (2 atoms): 8 to 9 s each on 4 vCPUs (AMD EPYC).", "VASP, rev-vdW-DF2 relaxation in a fixed cell for the elastic constants, 2 runs (2 atoms, 11×11×11 k-mesh, 2 steps): 16 s each on 16 vCPUs (Intel Xeon).", "Together these used 9.7 vCPU-minutes."]}}